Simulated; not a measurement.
{"formula": "Pb3VBr2Cl6", "space_group": "C2/m", "property": "refractive index and optical absorption", "method": {"name": "r²SCAN+U+rVV10 by independent particles, moved to HSE06's gap, without excitons, local fields, phonons or spin–orbit coupling", "program": "dft", "known_error": "We have no test on magnets, and in our tests on 54 other crystals with direct gaps over 1.2 eV, it missed the refractive index measured below the gap by 3% on average."}, "notes": ["In a magnet one shift for all transitions is crude, and those within an ion's own shell, which colour many such crystals, are missing. If p, d or f levels of Pb form a band edge, spin–orbit coupling mixes them, which can brighten a weak or forbidden transition, though not one that parity forbids, and can shrink the spread between polarisations.", "Spin–orbit coupling, which is left out, narrows the band gap by an estimated 0.28 eV, and may move the onsets by as much.", "The onsets share the error of HSE06's gap. In our tests on 44 magnetic insulators of 3d metals, HSE06 missed the measured gap, mostly an edge of absorption, by 0.7 eV on average, and was usually too wide.", "The remaining notes are on the crystal's structure and ground state.", "In our tests on five chlorides and bromides, the gap in r²SCAN with a U was up to 1.5 eV too narrow.", "With spin–orbit coupling a gap in r²SCAN+U+rVV10 is usually too narrow, so it needn't be nearer the real one than the gap without.", "r²SCAN+U+rVV10 can choose the wrong magnetic order, or give one to a crystal that really has none."], "structure": {"cell": {"a": 14.426, "b": 7.973, "c": 6.192, "beta": 91.74}, "sites": [["Pb", "2a", 0, 0, 0], ["Pb", "4f", 0.25, 0.25, 0.5], ["V", "2d", 0, 0.5, 0.5], ["Br", "4i", 0.19, 0, 0.8273], ["Cl", "4i", 0.3546, 0, 0.2698], ["Cl", "8j", 0.0712, 0.2706, 0.2742]], "relaxed_in": "r²SCAN+U+rVV10 (U = 1 eV on V)", "starting_structure": "a calculated one from the Alexandria database"}, "values": {"refractive_index_at_long_wavelengths": 2.05, "electronic_permittivity": 4.19, "refractive_index_at_589_nm": 2.12, "refractive_index_at_589_nm_by_polarisation": {"at 31° from c": 2.06, "along b": 2.11, "at 29° from a": 2.2}, "birefringence_at_long_wavelengths": 0.112, "birefringence_at_589_nm": 0.132, "abbe_number": null, "onset_of_direct_absorption_at_1_per_μm_eV": 3.29, "onset_above_band_gap_eV": 0.72, "onset_of_direct_absorption_at_10_per_μm_eV": 4.54, "direct_absorption_at_589_nm_per_μm": 0, "efficiency_of_an_ideal_solar_cell_0.5_μm_thick_by_direct_absorption_percent": 2.8}, "ground_state": {"method": "r²SCAN+U+rVV10", "program": "dft", "energy_above_hull_meV_per_atom": 95, "magnetic_order": "antiferromagnetic"}, "notes_on_the_results": {"notes": ["Every transition is moved up by 0.69 eV, which makes the least direct gap 2.59 eV, as in HSE06. That is also its band gap, to within 0.02 eV.", "The transition across r²SCAN+U+rVV10's least direct gap is forbidden or nearly so: its Kane energy 2|p|²/m is under 0.01 eV. The first transition at that point whose mean Kane energy is 1 eV or more lies 1.89 eV higher.", "Direct absorption that is under 1 per μm, but can still matter in a thick piece, begins at the least direct gap of 2.59 eV.", "Some polarisation reaches 1 per μm at 3.20 eV, and at 3.74 eV all of them do, a spread of 0.53 eV. The first polarisation lies along c and the last at 24° from a, 62° apart. In between, the strongest absorption falls back to 2.0 per μm, at 3.46 eV.", "Up to 10 eV, the mean ε₂, smoothed by 0.1 eV, has a peak of 8.5 at 6.3 eV.", "The mean index rises by 0.0631 from 656 to 486 nm, for an Abbe number of 17.8, which doesn't count, since the crystal absorbs at or near those wavelengths.", "Sunlight (AM1.5G) offers 5.4 mA/cm² above the band gap of 2.57 eV, of which a film 500 nm thick on a mirror, with no reflection at its front, absorbs 1.3. With only the radiative loss of a perfect absorber with that gap, a film's efficiency would be 2.8%."]}, "run_times": {"this_property": ["HSE06 single point with band energies (24 atoms, 16 k-points, bands at 5 k-points, spin-polarised): 39 s on 32 vCPUs (AMD EPYC).", "r²SCAN+U+rVV10 single point with independent-particle optics (24 atoms, 72 k-points, 246 bands, k·p interpolation between the k-points, spin-polarised): 2.1 min on 16 vCPUs (Intel Xeon).", "r²SCAN+U+rVV10 single point with independent-particle optics (24 atoms, 72 k-points, 1 k-point for the optics, 55 empty bands, spin-polarised): 1.9 min on 16 vCPUs (Intel Xeon).", "Together these used 86 vCPU-minutes."]}}